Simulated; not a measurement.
{"formula": "V5Ru6Zn", "space_group": "Immm", "property": "plasma frequency and Fermi velocity", "method": {"name": "r²SCAN", "program": "The DFT code and BoltzTraP2 26.3.1", "known_error": "In our tests on 28 metals, its plasma frequencies missed the measured ones by 13% in the median and were mostly too high, most of all in the magnets Fe and FeSn, at 1.7 and 2.6 times the measured."}, "notes": ["BoltzTraP2 interpolated the bands from 4232 irreducible k-points. The sums over the Fermi surface are at 300 K, without spin–orbit coupling. The plasma frequency is Drude's, unscreened. All electrons are taken to have one mean free path λ, which isn't calculated. Correlations that make electrons heavier are left out.", "These are the figures of the magnetic order that is given, and can change much with that order.", "The remaining notes are on the crystal's structure and ground state.", "r²SCAN can give a metal moments that are too large, or that the real one lacks, and can choose the wrong order."], "structure": {"cell": {"a": 4.231, "b": 5.969, "c": 12.661}, "sites": [["V", "2a", 0, 0, 0], ["V", "4i", 0, 0, 0.3361], ["V", "4j", 0.5, 0, 0.166], ["Ru", "4h", 0, 0.2532, 0.5], ["Ru", "8l", 0, 0.2488, 0.169], ["Zn", "2d", 0.5, 0, 0.5]], "relaxed_in": "r²SCAN", "starting_structure": "a calculated one from the Alexandria database"}, "values": {"plasma_frequency_eV": 3.53, "rms_fermi_velocity_1e5_m_per_s": 2.98, "resistivity_times_mean_free_path_1e-16_ohm_m2": 13.0, "lowest_plasma_frequency_eV": 3.3, "highest_plasma_frequency_eV": 3.84, "resistivity_times_mean_free_path_along_best_axis_1e-16_ohm_m2": 11.2, "resistivity_times_mean_free_path_along_worst_axis_1e-16_ohm_m2": 14.7, "spin_polarisation_of_current_percent": 27}, "ground_state": {"method": "r²SCAN", "program": "dft", "energy_above_hull_meV_per_atom": 17, "magnetic_order": "ferromagnetic"}, "notes_on_the_results": {"notes": ["The plasma frequency is 3.84 eV along b, 3.43 along a and 3.30 along c, with a root mean square of 3.53.", "The resistivity times λ is 11.2 × 10⁻¹⁶ Ω m² along b, 13.7 along a and 14.7 along c, with a harmonic mean of 13.0.", "The mean plasma frequency is 2.81 eV for the majority spin and 2.13 eV for the minority spin, which add in squares. In these sums the two spins have 0.58 and 0.14 states per eV and atom, with root-mean-square velocities of 2.64 and 4.12 × 10⁵ m/s. With one relaxation time, the current's spin polarisation is 27%, in favour of the majority spin."]}, "run_times": {"this_property": ["r²SCAN single point with band energies, 21 runs (12 atoms, 576 k-points, spin-polarised): from 23 s (bands at 93 k-points) to 1.8 min (bands at 470 k-points) on 16 vCPUs, summing to 17 min.", "BoltzTraP2, band interpolation and Boltzmann transport, 4 runs (12 atoms, 19 bands): from 6 s (221 irreducible k-points) to 17 s (1,513 irreducible k-points) on 4 vCPUs (AMD EPYC), summing to 38 s.", "BoltzTraP2, band interpolation and Boltzmann transport (12 atoms, 19 bands, 4,232 irreducible k-points): 67 s on 32 vCPUs (AMD EPYC).", "Together these used 5.3 vCPU-hours."]}}